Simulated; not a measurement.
{"material": "I4/mcm Ni₂B(101) on Pmmn CuTe(001)", "family": "joints between two conductors", "design": {"substrate": "CuTe", "film": "Ni2B", "fit": 1}, "method": "One abrupt interface between two stoichiometric slabs in vacuum, at 0 K, with the film strained to the substrate. Each crystal was relaxed beforehand in r²SCAN+rVV10 in VASP. The learned potential PET-MAD ranked its faces and endings, and with D3 chose the arrangement, and but for a ferromagnet set the film's thinning and inner displacements and each slab's far face, which DFT holds as they are. r²SCAN+rVV10 in our DFT code (PAW, 480 eV, dipole correction) relaxed up to 6 Å on each side of the interface, and the same atoms of each slab alone, for up to three pairs of endings. The values are those of the pair with the highest work of separation less what its two cuts cost in the potential.", "check_against_measurements": {"summary": "The works were compared with published values for 30 pairs. The 6 pairs of solid elements, whose values rest on estimated surface energies, were 0.27 J/m² off (root mean square), but the 24 of a metal on a carbide, nitride or boride, mostly measured as liquid drops and then raised by 28% (the median by which the solid metals' calculated surface energies exceed their liquids' measured surface tensions), were 1.3 J/m² too high on average, and their differences hardly beat predicting none (1.15 against 1.26 J/m²). The work functions of 41 faces, nearly all of elements, were 0.31 eV off, and 0.11 eV too low on average. Works between other compounds, and the distance, are unchecked. About a fifth of the library was added after this comparison: most of its magnets, ordered alloys and semimetals, every crystal of over 24 atoms, and those with Pr, Nd or a noble gas.", "properties": {"work of separation": {"bar": "missed, with an error in a change of 1.18 J/m², against a bar of 0.45 and 1.44 for predicting no change", "least_change_taken_as_resolved": "1.45 J/m²"}, "contact potential": {"bar": "missed, with an error in a change of 0.41 eV, against a bar of 0.30 and 0.82 for predicting no change", "least_change_taken_as_resolved": "0.45 eV"}}}, "warnings": ["Nothing tests whether the two crystals would react, or whether this interface could be grown. Other faces, endings or oxygen contents can give very different values."], "substrate": {"formula": "CuTe", "space_group": "Pmmn", "lattice_lengths_A": [3.195, 3.984, 7.101], "face": "(001)", "cells_in_the_ending": 1, "outer_planes_before_relaxing": "Te, Cu at 1.7 Å, Cu at 2.2 Å", "bare_work_function_eV": 4.7}, "film": {"formula": "Ni2B", "space_group": "I4/mcm", "lattice_lengths_A": [4.922, 4.922, 4.195], "face": "(101)", "cells_in_the_ending": 1, "outer_planes_before_relaxing": "NiB, Ni at 0.5 Å, NiB at 1.7 Å, Ni at 2.1 Å", "bare_work_function_eV": 4.99}, "fit": "4 cells of Ni₂B(101) on 5 of CuTe(001), with [1-1-1] along [010], in 63.6 Å² and 124 atoms; the film is strained by +2.1% and −2.1% in the plane and +0.3% along its normal", "values": {"work_of_separation_J_per_m2": 1.31, "shortest_distance_across_A": 2.46, "contact_potential_eV": 0.29}, "standard_errors": {}, "definitions": {"work_of_separation_J_per_m2": "The energy to part the interface into two relaxed slabs, with the film still strained.", "shortest_distance_across_A": "The shortest distance between an atom of the substrate and one of the film.", "contact_potential_eV": "The film's work function less the substrate's, on the bare faces that join."}, "search": ["the learned potential PET-MAD, with D3's dispersion, relaxed 32 placings, and has a work of separation of 1.50 J/m² for this one", "CuTe ends, before relaxing and in one cell of its face, in Te, Cu at 1.7 Å, Cu at 2.2 Å", "Ni₂B ends, before relaxing and in one cell of its face, in NiB, Ni at 0.5 Å, NiB at 1.7 Å, Ni at 2.1 Å"], "other_endings": [], "bonding": "shortest distance across 2.46 Å (Ni–Te, the film's atom first); contacts within 1.17 times their covalent radii and 0.7 Å of both atoms' shortest: Ni–Te 18.9 per nm² at 2.46–3.05 Å, B–Te 1.6 per nm² at 2.46 Å", "structure": {"cell_A": [[0.0, 3.984, 0.0], [-15.974, 0.0, 0.0], [0.0, 0.0, 35.84]], "symbols": "Te Cu Cu Te Te Cu Cu Te Te Cu Cu Te Te Cu Cu Te Te Cu Cu Te Te Cu Cu Te Te Cu Cu Te Te Cu Cu Te Te Cu Cu Te Te Cu Cu Te Ni B Ni Ni B Ni Ni B Ni Ni B Ni Ni B Ni Ni B Ni Ni B Ni Ni B Ni Ni B Ni Ni B Ni Ni B Ni Ni B Ni Ni B Ni Ni B Ni Ni B Ni Ni B Ni Ni B Ni Ni B Ni Ni B Ni Ni B Ni Ni B Ni Ni B Ni Ni B Ni Ni B Ni Ni B Ni Ni B Ni Ni B Ni Ni B Ni", "substrate_atoms": 40, "positions_from_the_learned_potential_A": [[-11.18, 3.97, 6.55], [-11.18, 1.98, 8.21], [-12.77, 3.98, 8.73], [-12.78, 1.98, 10.38], [-11.22, 0.15, 13.61], [-11.34, 2.16, 15.27], [-12.84, 0.23, 15.86], [-12.75, 2.28, 17.7], [-7.99, 3.97, 6.55], [-7.99, 1.98, 8.21], [-9.58, 3.98, 8.73], [-9.59, 1.98, 10.38], [-8.06, 3.94, 13.54], [-7.72, 1.93, 15.12], [-9.63, 0.15, 15.66], [-9.45, 2.13, 17.26], [-4.79, 3.97, 6.55], [-4.79, 1.98, 8.21], [-6.38, 3.98, 8.73], [-6.39, 1.98, 10.38], [-4.76, 3.84, 13.22], [-4.9, 1.85, 14.81], [-6.22, 3.89, 15.5], [-6.27, 2.04, 17.43], [-1.6, 3.97, 6.55], [-1.6, 1.98, 8.21], [-3.19, 3.98, 8.73], [-3.2, 1.98, 10.38], [-1.47, 3.91, 13.44], [-1.58, 1.91, 15.0], [-3.33, 3.75, 15.38], [-3.27, 1.66, 17.01], [-14.38, 3.97, 6.55], [-14.38, 1.98, 8.21], [-15.97, 3.98, 8.73], [-0.0, 1.98, 10.38], [-14.35, 0.26, 13.54], [-14.21, 2.24, 15.19], [-15.75, 0.25, 15.72], [-0.17, 2.3, 17.3], [-11.82, 1.34, 29.29], [-13.97, 1.3, 29.05], [-13.5, 3.32, 28.88], [-15.36, 2.26, 27.82], [-14.81, 0.26, 27.56], [-12.96, 1.25, 27.24], [-13.56, 3.21, 26.17], [-11.7, 0.2, 25.93], [-15.17, 1.2, 25.67], [-13.06, 1.17, 24.6], [-12.53, 3.16, 24.33], [-14.66, 3.14, 24.08], [-15.28, 1.12, 23.0], [-13.41, 2.1, 22.76], [-12.88, 0.11, 22.48], [-14.77, 3.05, 21.47], [-14.26, 1.05, 21.11], [-12.45, 2.07, 20.89], [-13.08, 0.11, 19.62], [-15.14, 0.05, 19.77], [-14.67, 2.06, 19.29], [-7.83, 2.34, 29.29], [-9.98, 2.3, 29.05], [-9.51, 0.33, 28.88], [-11.37, 3.26, 27.82], [-10.81, 1.26, 27.56], [-8.97, 2.25, 27.24], [-9.57, 0.23, 26.17], [-7.71, 1.2, 25.93], [-11.18, 2.19, 25.67], [-9.07, 2.16, 24.6], [-8.54, 0.17, 24.33], [-10.67, 0.15, 24.08], [-11.28, 2.12, 22.99], [-9.4, 3.1, 22.76], [-8.91, 1.12, 22.46], [-10.78, 0.03, 21.44], [-10.28, 2.04, 21.09], [-8.46, 3.1, 20.84], [-9.12, 1.08, 19.65], [-11.17, 0.96, 19.75], [-10.76, 2.98, 19.25], [-3.84, 3.34, 29.29], [-5.98, 3.29, 29.05], [-5.52, 1.33, 28.88], [-7.37, 0.27, 27.82], [-6.82, 2.25, 27.56], [-4.98, 3.24, 27.24], [-5.57, 1.22, 26.17], [-3.71, 2.19, 25.93], [-7.18, 3.19, 25.67], [-5.08, 3.16, 24.6], [-4.55, 1.17, 24.33], [-6.67, 1.14, 24.08], [-7.29, 3.12, 22.97], [-5.42, 0.12, 22.76], [-4.92, 2.12, 22.47], [-6.79, 1.04, 21.43], [-6.29, 3.06, 21.05], [-4.44, 0.11, 20.88], [-5.03, 2.1, 19.75], [-7.19, 2.01, 19.75], [-6.66, 0.04, 19.22], [-15.82, 0.35, 29.29], [-1.99, 0.3, 29.05], [-1.52, 2.32, 28.88], [-3.38, 1.27, 27.82], [-2.83, 3.25, 27.56], [-0.98, 0.26, 27.24], [-1.58, 2.22, 26.17], [-15.69, 3.19, 25.93], [-3.19, 0.2, 25.67], [-1.08, 0.17, 24.6], [-0.55, 2.16, 24.33], [-2.68, 2.14, 24.08], [-3.3, 0.13, 22.99], [-1.43, 1.11, 22.75], [-0.91, 3.11, 22.47], [-2.8, 2.08, 21.47], [-2.26, 0.09, 21.08], [-0.45, 1.1, 20.88], [-1.05, 3.1, 19.68], [-3.14, 3.08, 19.72], [-2.67, 1.09, 19.33]], "relaxed_positions_A": [[-11.18, 3.97, 6.55], [-11.18, 1.98, 8.21], [-12.77, 3.98, 8.73], [-12.78, 1.98, 10.38], [-11.25, 0.26, 13.58], [-11.37, 2.29, 15.23], [-12.82, 0.32, 15.88], [-12.77, 2.37, 17.72], [-7.99, 3.97, 6.55], [-7.99, 1.98, 8.21], [-9.58, 3.98, 8.73], [-9.59, 1.98, 10.38], [-8.06, 3.86, 13.74], [-7.55, 1.84, 15.22], [-9.8, 0.39, 15.69], [-9.47, 2.37, 17.26], [-4.79, 3.97, 6.55], [-4.79, 1.98, 8.21], [-6.38, 3.98, 8.73], [-6.39, 1.98, 10.38], [-4.66, 3.76, 13.15], [-4.85, 1.77, 14.68], [-6.03, 3.81, 15.5], [-6.26, 2.02, 17.54], [-1.6, 3.97, 6.55], [-1.6, 1.98, 8.21], [-3.19, 3.98, 8.73], [-3.2, 1.98, 10.38], [-1.46, 3.81, 13.53], [-1.6, 1.79, 15.07], [-3.38, 3.65, 15.42], [-3.28, 1.56, 17.04], [-14.38, 3.97, 6.55], [-14.38, 1.98, 8.21], [-15.97, 3.98, 8.73], [-0.0, 1.98, 10.38], [-14.38, 0.37, 13.5], [-14.14, 2.36, 15.11], [-15.51, 0.4, 15.82], [-0.18, 2.44, 17.3], [-11.86, 1.34, 29.35], [-14.01, 1.29, 29.1], [-13.55, 3.31, 28.93], [-15.4, 2.26, 27.87], [-14.85, 0.25, 27.61], [-13.01, 1.24, 27.3], [-13.6, 3.21, 26.23], [-11.74, 0.2, 25.99], [-15.21, 1.19, 25.72], [-13.11, 1.16, 24.66], [-12.57, 3.15, 24.39], [-14.7, 3.13, 24.13], [-15.31, 1.12, 23.04], [-13.44, 2.09, 22.82], [-12.92, 0.1, 22.52], [-14.8, 3.04, 21.49], [-14.29, 1.05, 21.17], [-12.45, 2.05, 20.95], [-13.09, 0.09, 19.71], [-15.16, 0.06, 19.79], [-14.69, 2.05, 19.3], [-7.87, 2.33, 29.35], [-10.02, 2.29, 29.1], [-9.55, 0.32, 28.93], [-11.41, 3.25, 27.87], [-10.85, 1.25, 27.61], [-9.01, 2.24, 27.3], [-9.61, 0.22, 26.23], [-7.75, 1.19, 25.99], [-11.22, 2.19, 25.72], [-9.11, 2.16, 24.66], [-8.58, 0.16, 24.39], [-10.71, 0.14, 24.13], [-11.3, 2.11, 23.05], [-9.44, 3.09, 22.81], [-8.94, 1.11, 22.51], [-10.81, 0.02, 21.48], [-10.3, 2.03, 21.15], [-8.47, 3.08, 20.9], [-9.15, 1.08, 19.7], [-11.19, 0.96, 19.78], [-10.8, 2.96, 19.28], [-3.88, 3.33, 29.35], [-6.02, 3.28, 29.1], [-5.56, 1.32, 28.93], [-7.42, 0.26, 27.87], [-6.86, 2.25, 27.61], [-5.02, 3.24, 27.3], [-5.61, 1.22, 26.23], [-3.75, 2.19, 25.99], [-7.22, 3.18, 25.72], [-5.12, 3.15, 24.66], [-4.59, 1.16, 24.39], [-6.71, 1.14, 24.13], [-7.32, 3.11, 23.03], [-5.45, 0.11, 22.81], [-4.94, 2.1, 22.52], [-6.82, 1.04, 21.49], [-6.31, 3.06, 21.13], [-4.46, 0.1, 20.94], [-5.04, 2.09, 19.81], [-7.22, 2.0, 19.81], [-6.68, 0.04, 19.29], [-15.86, 0.34, 29.35], [-2.03, 0.3, 29.1], [-1.56, 2.32, 28.93], [-3.42, 1.26, 27.87], [-2.87, 3.24, 27.61], [-1.02, 0.25, 27.3], [-1.62, 2.21, 26.23], [-15.73, 3.18, 25.99], [-3.23, 0.2, 25.72], [-1.12, 0.16, 24.66], [-0.59, 2.16, 24.39], [-2.72, 2.13, 24.13], [-3.32, 0.12, 23.05], [-1.45, 1.11, 22.81], [-0.93, 3.11, 22.52], [-2.81, 2.06, 21.51], [-2.28, 0.07, 21.14], [-0.46, 1.1, 20.91], [-1.06, 3.1, 19.69], [-3.15, 3.07, 19.78], [-2.7, 1.08, 19.38]], "largest_force_eV_per_A": 0.031}, "run_times": ["structure search with the learned potential PET-MAD and D3 (124 atoms): 168 s on 16 vCPUs (AMD EPYC).", "r²SCAN+rVV10 relaxation of a slab in our DFT code, 3 runs (40 to 124 atoms): 41 to 523 s each on 16 vCPUs (AMD EPYC, Intel Xeon).", "r²SCAN+rVV10 single point of a slab in our DFT code, 3 runs (40 to 124 atoms): 67 to 269 s each on 16 vCPUs (AMD EPYC)."]}